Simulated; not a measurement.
{"formula": "C12H10Dy2O16", "space_group": "P-1", "property": "point defect", "of": {"defect": "F on O's site", "site": ["O", "2i", 0.0226, 0.8227, 0.5106]}, "method": {"name": "r²SCAN+rVV10 supercell at one k-point, searched from several starting structures in PBEsol, corrected for its size, and set against HSE06's band edges", "program": "VASP 6.6.1, with our DFT code for the band edges and the permittivity, and pydefect 0.10.1 for the correction"}, "notes": ["Only the nearest neighbours are listed, so longer bonds may be left out.", "The remaining notes are on the crystal's structure and ground state.", "Dy is calculated as trivalent, with its 4f electrons held in the core, so their moment and levels are left out. Its PAW file is pslibrary's, regenerated with an added f projector that was set by agreement with VASP.", "The gap in r²SCAN+rVV10 is usually too narrow, but the 4f levels that are left out, above all Pr's and Tb's, can really lie inside a wide gap, and make the real one narrower still."], "caution": "Some of these results are doubtful; see the notes after them.", "structure": {"cell": {"a": 6.016, "b": 8.541, "c": 8.862, "alpha": 110.51, "beta": 111.39, "gamma": 90.85}, "sites": [["Dy", "2i", 0.1937, 0.1473, 0.314], ["H", "2i", 0.0155, 0.1622, 0.6003], ["H", "2i", 0.1723, 0.7747, 0.5361], ["H", "2i", 0.2856, 0.8645, 0.9704], ["H", "2i", 0.2493, 0.5187, 0.171], ["H", "2i", 0.3121, 0.7765, 0.7881], ["C", "2i", 0.1808, 0.2061, 0.9361], ["C", "2i", 0.3519, 0.3555, 0.97], ["C", "2i", 0.3624, 0.5109, 0.0979], ["C", "2i", 0.3874, 0.5356, 0.51], ["C", "2i", 0.4919, 0.3439, 0.8714], ["C", "2i", 0.493, 0.8212, 0.2594], ["O", "2i", 0.0226, 0.8227, 0.5106], ["O", "2i", 0.041, 0.1212, 0.7787], ["O", "2i", 0.1802, 0.173, 0.0627], ["O", "2i", 0.1996, 0.8183, 0.8425], ["O", "2i", 0.1909, 0.4385, 0.4275], ["O", "2i", 0.4159, 0.9357, 0.2031], ["O", "2i", 0.4566, 0.1685, 0.5872], ["O", "2i", 0.4245, 0.6904, 0.609]], "relaxed_in": "r²SCAN+rVV10", "starting_structure": "a measured one from the Crystallography Open Database"}, "values": {"stable_charges": null, "transition_levels": null, "formation_energy_with_fermi_level_at_valence_band_top_eV": null, "formation_energy_with_fermi_level_in_mid_gap_eV": null}, "ground_state": {"method": "r²SCAN+rVV10", "program": "our DFT code", "energy_above_hull_meV_per_atom": 85, "magnetic_order_without_4f_moments": "none"}, "notes_on_the_results": {"notes": ["Charges from +1 to −1 were calculated, in a supercell of 120 atoms whose images lie 9.9 Å apart. There, at one mean-value k-point, away from Γ, VASP relaxed eleven defect structures with PBEsol, and then, with r²SCAN+rVV10, the best at each charge that the defect held. A relaxation stops, often at its first step in the second functional, once it is predicted to gain under 4 meV more in the first or 8 meV in the second, and that gain is counted. One that runs out of steps may have up to 50 meV left. The size correction (after Kumagai and Oba) uses a static permittivity of 4.2 to 6.7 by axis. Of three sites it is on the one that is lowest at a charge of +1, by 1.27 and 1.42 eV in PBEsol. Its other charges were started only there, and on another site its levels may differ. Of the eight sites that O has, only three were calculated.", "The band edges are HSE06's, by our DFT code, 4.7 eV apart. Aligned by the mean electrostatic potential, HSE06's valence-band top lies 0.67 eV below r²SCAN+rVV10's, and its conduction-band bottom 0.42 eV above r²SCAN+rVV10's, whose gap is 3.62 eV with the supercell's settings. The 4f electrons of Dy are held in the core, so any band edge, level or trapping that they would bring is left out. Unless it is said below, a deep level stays put while those edges move, so its depth changes by that edge's shift.", "The defect's levels aren't settled, since at a charge of 0 a run didn't finish or didn't settle.", "The study goes on without counting those runs of the defect, so none of the numbers below is settled. That leaves no calculated state at a charge of 0, though one there may be stable. It may lie far lower, so any formation energy below may be far too high, and any charge beyond those that were calculated is a guess. As the Fermi level rises through the gap, the defect's charge goes from +1 to 0. (+1/0) isn't settled: at a charge of 0, the search for a trapped electron found only one that has at most a quarter of its orbital on any one atom, and whose depth this method can't give. Such a carrier can still be a small polaron that one atom shares with its neighbours. By r²SCAN or r²SCAN+rVV10, with the self-interaction taken out, most that we examined had over two thirds of their orbital on seven atoms. It isn't known whether the defect can turn negative.", "At a charge of +1, it has 2 H at 1.30 to 1.44 Å, where O had 2 H at 0.98 Å.", "Formation energy, not settled: 0.85 eV with the Fermi level in mid-gap (−1.50 eV at the valence-band top and 2.96 eV or less at the conduction-band bottom), with chemical potentials, counted from the elements at 0 K, of −3.47 eV for F and −2.08 eV for O, in equilibrium with elemental C, solid CO₂ from the Materials Project, solid H₂O from the Materials Project, solid Dy₂(CO₃)₃ (structure by analogy) and solid Dy(CO₃)F (structure by analogy). By these energies the crystal can't form from H₂ and O₂ at 1000 K and 1 bar (−0.71 eV for H and −1.10 eV for O), so, of the growths that its competing phases allow, the one that needs the least of those gases is taken, whether or not it is the best. Where the energy is below zero, the defect would form until it had moved the Fermi level. These energies put the crystal 85 meV per atom above its competing phases of other formulas, so it is taken as level with them, which narrows the chemical potentials' range or fixes them.", "At a charge of 0 at least one starting structure didn't settle, or rearranged the whole cell, and is left out. At a charge of −1 the extra electrons spread widely from each of the search's usual starting structures that settled in PBEsol, whose conduction band lies too low. So three distorted starting structures were relaxed again at a k-point where that band lies 0.07 eV higher. None gave a settled structure with those electrons localised in the gap. A DX centre isn't ruled out.", "These further numbers aren't settled. At a charge of 0 the search for a trapped electron found one that is bound by 2.05 eV, but only 24% of it lies on its leading atom. The distortion that traps the electron costs 1.13 eV, so that its light would peak at 1.53 eV."], "on_the_method": {"known_error": "Twenty donors' levels were 0.15 eV from measured ones on average, but the seven deeper than 0.1 eV were 0.4 off and the worst 1.4; formation energies were 0.5 eV off for Schottky and Frenkel pairs, nearly all in halides, and a like calculation of neutral oxygen vacancies was 0.8 eV off."}}, "run_times": {"this_property": ["Our DFT code, r²SCAN single point, 2 runs (40 atoms): 8 s (36 k-points) and 19 s (120 k-points) on 16 vCPUs (AMD EPYC).", "Our DFT code, r²SCAN single point with band energies, 3 runs (40 atoms): from 11 s (36 k-points, bands at 37 k-points) to 18 s (36 k-points, bands at 113 k-points) on 16 vCPUs, summing to 43 s.", "Our DFT code, HSE06 single point with band energies (40 atoms, 18 k-points, bands at 3 k-points): 2.6 min on 16 vCPUs (AMD EPYC).", "Our DFT code, r²SCAN DFPT Γ-point phonons, permittivity and Born charges with their ground state (40 atoms, 36 k-points): 35 min on 16 vCPUs (AMD EPYC).", "pydefect, finite-size charge corrections, 19 runs: 2 to 8 s each on 4 vCPUs, summing to 67 s.", "Its runs, timed or not, include those on the perfect crystal, and any on an element, but not those behind its hull of competing phases."]}}